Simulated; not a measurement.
{"formula": "Sr2Au4GaSn3", "space_group": "P-4m2", "property": "relaxed structure and formation energy", "method": {"name": "r²SCAN", "program": "our DFT code", "known_error": "On alloys and other crystals with few anions or none in our tests, it missed measured formation enthalpies by 0.05 eV per atom and volumes by 1.5% on average. Its competing phases and elements may have used any of our builds. Put on one zero, their energies agreed within 0.13 meV per atom in nine of ten, but about one magnetic run in fifty ended in another state."}, "notes": ["A learned potential took the relaxation's first steps, and DFT finished it. No distortion of lower symmetry was looked for, except any that an order of spins or orbitals brings, so the crystal may be unstable against one.", "The values with spin–orbit coupling rest on a further run, with no atom moved. All the others leave it out. In our tests on six compounds, our DFT code and VASP differed by 0.01 eV per atom on average in the coupling's effect on the formation energy.", "The hull is built from a list of measured and predicted phases of these elements, in the same method. Most of those were relaxed by a learned potential and then loosely by DFT, which in a few left the potential's cell as it was.", "In our tests the cohesive energies of 22 transition metals missed by 0.4 eV per atom on average, and a compound carries its elements' errors in proportion.", "The states at the Fermi level are averaged over about 0.1 eV.", "A label such as Au1 counts that element's sites, in the structure's order.", "The formation energy is relative to fcc Sr (ferromagnetic in r²SCAN, unlike the real metal; the moments lower that metal by about 8 meV per Sr atom), fcc Au, α-Ga and grey Sn.", "Our list of phases has no other structure of this formula, so none was compared.", "r²SCAN puts grey tin, the reference for Sn, about 0.1 eV per atom too far below white tin, the metal (against the real difference in Mehl et al., arXiv:2010.07168). So a metal's formation energy can be about 0.1 eV too high for each Sn atom, as our fit to measured intermetallics also finds, with a wide scatter. That changes its energy above the hull only where elemental Sn is a competing phase."], "structure": {"cell": {"a": 4.65, "c": 11.182}, "sites": [["Sr", "2g", 0, 0.5, 0.2471], ["Au", "1a", 0, 0, 0], ["Au", "1b", 0.5, 0.5, 0], ["Au", "2g", 0, 0.5, 0.6263], ["Ga", "1c", 0.5, 0.5, 0.5], ["Sn", "1d", 0, 0, 0.5], ["Sn", "2g", 0, 0.5, 0.8669]], "relaxed_in": "r²SCAN", "before_relaxation": {"source": "a calculated one from the Alexandria database", "space_group": "P-4m2", "cell": {"a": 4.647, "c": 11.577}, "sites": [["Sr", "2g", 0, 0.5, 0.2468], ["Au", "1a", 0, 0, 0], ["Au", "1b", 0.5, 0.5, 0], ["Au", "2g", 0, 0.5, 0.6306], ["Ga", "1c", 0.5, 0.5, 0.5], ["Sn", "1d", 0, 0, 0.5], ["Sn", "2g", 0, 0.5, 0.866]]}}, "values": {"formation_energy_eV_per_atom": -0.591, "energy_above_hull_meV_per_atom": 9, "cohesive_energy_eV_per_atom": 3.58, "band_gap_eV": 0.0, "states_at_fermi_level_per_eV_per_atom": 0.39, "unenhanced_sommerfeld_coefficient_mJ_per_K2_per_mol_of_atoms": 0.92, "density_g_per_cm3": 9.54, "volume_Å3_per_atom": 24.18, "magnetic_order": "none", "formation_energy_with_spin_orbit_eV_per_atom": -0.603, "band_gap_with_spin_orbit_eV": 0.0, "states_at_fermi_level_with_spin_orbit_per_eV_per_atom": 0.38, "dimensions_of_bonding": 3, "is_polar": false, "nearest_neighbours_Å": {"Au–Sn": 2.69, "Au–Ga": 2.72, "Sr–Sn": 3.53}, "neighbours": {"Sr": "6 Sn (4 at 3.53 and 2 at 3.66 Å), 8 Au (4 at 3.58 and 4 at 3.61 Å) and 2 Ga at 3.66 Å [1 more Sn at 4.25 Å]", "Au1 and Au2": "4 Sn at 2.76 Å, 4 Au at 3.29 Å and 4 Sr at 3.61 Å", "Au3": "3 Sn (1 at 2.69 and 2 at 2.72 Å), 2 Ga at 2.72 Å and 4 Sr at 3.58 Å", "Ga": "4 Au at 2.72 Å, 4 Sn at 3.29 Å and 4 Sr at 3.66 Å [distorted cuboctahedron]", "Sn1": "4 Au at 2.72 Å, 4 Ga at 3.29 Å and 4 Sr at 3.66 Å [distorted cuboctahedron]", "Sn2": "5 Au (1 at 2.69 and 4 at 2.76 Å) and 4 Sr at 3.53 Å"}, "lowest_mixture_of_other_formulas": [{"formula": "SrAu2Sn2", "space_group": "P4/nmm", "share_of_atoms": 0.5, "formation_energy_eV_per_atom": -0.585, "structure_is_from": "the Materials Project"}, {"formula": "SrAu2GaSn", "space_group": "P4/nmm", "share_of_atoms": 0.5, "formation_energy_eV_per_atom": -0.614, "structure_is_from": "OQMD"}], "energy_above_that_mixture_meV_per_atom": 9}, "notes_on_the_results": {"notes": ["No lower state came from starting with parallel spins."]}, "run_times": {"relaxation_and_ground_state": ["The learned potential PET-MAD, first guess at the structure, which DFT may not use (10 atoms): 11 s on 4 vCPUs (Intel Xeon).", "Our DFT code, r²SCAN single point, 5 runs (10 atoms): from 14 s (128 k-points, light settings) to 28 s (384 k-points) on 4 vCPUs (AMD EPYC), summing to 99 s.", "Our DFT code, r²SCAN relaxation (10 atoms, 192 k-points, 5 steps): 16 s on 16 vCPUs (AMD EPYC).", "Our DFT code, r²SCAN single point with band energies (10 atoms, 196 k-points, bands at 101 k-points): 15 s on 16 vCPUs (AMD EPYC).", "Our DFT code, r²SCAN single point with density of states (10 atoms, 147 k-points, 1,176-point k-mesh for the density of states): 17 s on 16 vCPUs (AMD EPYC).", "Our DFT code, r²SCAN+SOC single point with density of states (10 atoms, 147 k-points, 1,176-point k-mesh for the density of states): 53 s on 16 vCPUs (AMD EPYC).", "Together these used 34 vCPU-minutes."]}}